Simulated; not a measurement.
{"formula": "ZnB3O4(OH)3", "space_group": "P2_1/c", "property": "elastic stiffness", "method": {"name": "r²SCAN, from the stresses under strains of about 1% with the atoms relaxed, at 0 K", "program": "dft", "known_error": "In our tests of r²SCAN on semiconductors and insulators without moments, the bulk modulus was typically 6% from the measured one (167 crystals), and the shear modulus 4%, mostly too high (57)."}, "notes": ["The constants are the independent ones, in Voigt's notation, with x along a and y in the plane of a and b.", "The first three moduli are a polycrystal's, as Hill's means of Reuss's and Voigt's bounds, and they give the sound speeds and the Debye temperature. The hydrostatic bulk modulus is a single crystal's, in the limit of zero pressure. The minimum conductivity is Cahill's estimate of what vibrations alone would carry in the same solid fully disordered, at high temperature, and isn't the crystal's.", "An elastically stable crystal can still have unstable vibrations.", "The remaining notes are on the crystal's structure and ground state.", "The gap in r²SCAN is typically 20 to 30% too narrow, by our tests."], "structure": {"cell": {"a": 6.839, "b": 9.768, "c": 8.658, "beta": 122.05}, "sites": [["Zn", "4e", 0.222, 0.2145, 0.1532], ["H", "4e", 0.2218, 0.0784, 0.4], ["H", "4e", 0.3007, 0.0274, -0.0259], ["H", "4e", 0.4316, 0.6587, 0.7874], ["B", "4e", 0.107, 0.6632, 0.2123], ["B", "4e", 0.2345, 0.6717, 0.9858], ["B", "4e", 0.4215, 0.5106, 0.2499], ["O", "4e", 0.0776, 0.7095, 0.0331], ["O", "4e", 0.1281, 0.1531, 0.321], ["O", "4e", 0.2274, 0.7236, 0.8379], ["O", "4e", 0.2273, 0.5351, 0.2684], ["O", "4e", 0.3563, 0.0654, 0.0968], ["O", "4e", 0.395, 0.5746, 0.0864], ["O", "4e", 0.4502, 0.1392, 0.7415]], "relaxed_in": "r²SCAN", "starting_structure": "a measured one from the Crystallography Open Database"}, "values": {"bulk_modulus_GPa": 64.5, "shear_modulus_GPa": 34.5, "young_modulus_GPa": 87.8, "poisson_ratio": 0.27, "elastically_stable": true, "elastic_constants_GPa": {"C11": 138, "C12": 53.1, "C13": 51.6, "C22": 94.7, "C23": 40.6, "C33": 109, "C44": 41.1, "C55": 35.9, "C66": 36.1, "C15": -21.4, "C25": -10.9, "C35": -23.5, "C46": -5.7}, "density_g_per_cm3": 2.88, "hydrostatic_bulk_modulus_GPa": 58.8, "bulk_modulus_bounds_GPa": [58.8, 70.3], "shear_modulus_bounds_GPa": [33.2, 35.7], "universal_anisotropy_index": 0.58, "bulk_over_shear_modulus": 1.87, "young_moduli_along_x_y_z_GPa": [96.5, 69.5, 77.3], "linear_compressibilities_along_x_y_z_per_TPa": [3.42, 6.66, 6.92], "longitudinal_sound_speed_km_per_s": 6.19, "transverse_sound_speed_km_per_s": 3.46, "mean_sound_speed_km_per_s": 3.85, "debye_temperature_K": 556, "minimum_lattice_thermal_conductivity_W_per_m_K": 1.7}, "ground_state": {"method": "r²SCAN", "program": "dft", "energy_above_hull_meV_per_atom": 1, "magnetic_order": "none"}, "run_times": {"this_property": ["r²SCAN relaxation in a fixed cell for the elastic constants, 9 runs (56 atoms, 40 k-points): from 29 s (7 steps) to 70 s (8 steps) on 16 vCPUs, summing to 7.2 min."]}}